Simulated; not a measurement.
{"formula": "Ba2GeTe2Se2", "space_group": "P2_1/m", "property": "point defect", "of": {"defect": "Sb on Ge's site"}, "method": {"name": "r²SCAN+rVV10 supercell at one k-point, searched from several starting structures in PBEsol, corrected for its size, and set against HSE06's band edges", "program": "VASP 6.6.1, with our DFT code for the band edges and the permittivity, and pydefect 0.10.1 for the correction"}, "notes": ["Charges from +1 to −1 were calculated, in a supercell of 56 atoms whose images lie 12.3 Å apart. There, at one mean-value k-point, away from Γ, VASP relaxed eleven defect structures with PBEsol, and then, with r²SCAN+rVV10, the best at each charge that the defect held. A relaxation stops, often at its first step in the second functional, once it is predicted to gain under 4 meV more in the first or 8 meV in the second, and that gain is counted. One that runs out of steps may have up to 50 meV left. The size correction (after Kumagai and Oba) uses a static permittivity of 11.3 to 14.1 by axis.", "Only the nearest neighbours are listed, so longer bonds may be left out.", "The remaining notes are on the crystal's structure and ground state.", "Without spin–orbit coupling, a narrow gap in r²SCAN+rVV10 of a compound of Sb, Te, Hg or Tl can be too wide as well as too narrow.", "With spin–orbit coupling a gap in r²SCAN+rVV10 is usually too narrow, so it needn't be nearer the real one than the gap without."], "structure": {"cell": {"a": 7.429, "b": 7.211, "c": 9.296, "beta": 108.36}, "sites": [["Ba", "2e", 0.219, 0.25, 0.0546], ["Ba", "2e", 0.2292, 0.25, 0.5568], ["Ge", "2e", 0.7856, 0.25, 0.1989], ["Te", "2e", 0.6062, 0.25, 0.3955], ["Te", "2e", 0.6144, 0.25, 0.9112], ["Se", "4f", 0.0039, 0.0041, 0.7458]], "relaxed_in": "r²SCAN+rVV10", "starting_structure": "a calculated one from the Materials Project"}, "values": {"host_band_gap_eV": 1.55, "stable_charges": [1, 0, -1], "transition_levels": [{"charges": "+1/0", "above_valence_band_eV": 0.48, "below_conduction_band_eV": 1.07}, {"charges": "0/-1", "above_valence_band_eV": 0.8, "below_conduction_band_eV": 0.75}], "formation_energy_with_fermi_level_at_valence_band_top_eV": {"+1": 0.3, "0": 0.79, "-1": 1.59}, "formation_energy_with_fermi_level_in_mid_gap_eV": 0.79, "growth_for_these_energies": {"favours_the_defect": "most", "chemical_potentials_from_elements_at_0_K_eV": {"Sb": -0.01, "Ge": -0.18}, "in_equilibrium_with": ["solid Ba₂GeTeSe₃ from our own calculations", "solid BaSe from the Materials Project", "solid BaSbTe₃ from the Materials Project"]}, "unpaired_electrons": {"+1": 0, "0": 1, "-1": 0}, "capture_of_a_carrier": {"charge_before": -1, "captures": "hole", "zero_phonon_line_eV": 0.8, "relaxation_energy_eV": 0.3, "mean_phonon_energy_meV": 14, "huang_rhys_factor": 21.0, "classical_barrier_to_nonradiative_capture_eV": 0.21, "emission_peak_if_radiative_eV": 0.51, "emission_width_at_300_K_eV": 0.3}}, "ground_state": {"method": "r²SCAN+rVV10", "program": "our DFT code", "energy_above_hull_meV_per_atom": 0, "magnetic_order": "none"}, "notes_on_the_results": {"notes": ["Aligned by the mean electrostatic potential, HSE06's valence-band top lies 0.24 eV below r²SCAN+rVV10's, and its conduction-band bottom 0.19 eV above r²SCAN+rVV10's, whose gap is 1.11 eV with the supercell's settings. These values leave out spin–orbit coupling, which narrows the ground state's gap by 0.11 eV. Unless it is said below, a deep level stays put while those edges move, so its depth changes by that edge's shift.", "At a charge of +1, it has 2 Se at 2.50 Å and 2 Te at 2.71 Å, where Ge had 2 Se at 2.36 Å and 2 Te at 2.58 Å. At a charge of 0, with one unpaired electron and 65% of the atoms' spin on two Te, it has 2 Se at 2.55 Å and 2 Te at 2.85 to 2.87 Å, where Ge had 2 Se at 2.36 Å and 2 Te at 2.58 Å, and lies 0.3 Å off the site. At a charge of −1, it has 2 Se at 2.58 Å and 2 Te at 2.94 to 2.99 Å, where Ge had 2 Se at 2.36 Å and 2 Te at 2.58 Å, and lies 0.4 Å off the site.", "At a charge of −1 the defect can capture a hole from the valence-band top, which frees 0.80 eV. The atoms then move, by 4.1 amu^½ Å in mass-weighted distance, and give 0.30 eV to phonons, so the emission peaks at 0.51 eV. Of that relaxation, 0.10 eV is the correction for the cell's size, mostly for the ions' polarisation beyond it. The motion and its forces are only those within the cell. By the forces that set off that motion, the phonons' mean energy is 14 meV, and so the Huang–Rhys factor is 21. That makes the band 0.15 eV wide at half its height in the cold, and 0.30 eV at 300 K. The two states' parabolas cross 0.21 eV up, which is the classical barrier to capture without light. Any error in HSE06's gap passes into these energies. Stiff modes rule the phonons' mean energy, so the Huang–Rhys factor is a lower bound. In our tests in GaN, this method's emission peaks were 0.15 to 0.9 eV too low."], "on_the_method": {"known_error": "Twenty donors' levels were 0.15 eV from measured ones on average, but the seven deeper than 0.1 eV were 0.4 off and the worst 1.4; formation energies were 0.5 eV off for Schottky and Frenkel pairs, nearly all in halides, and a like calculation of neutral oxygen vacancies was 0.8 eV off."}}, "run_times": {"this_property": ["Our DFT code, r²SCAN single point (14 atoms, 24 k-points): 16 s on 4 vCPUs (AMD EPYC).", "Our DFT code, r²SCAN single point (14 atoms, 90 k-points): 15 s on 16 vCPUs (AMD EPYC).", "Our DFT code, r²SCAN single point with band energies (14 atoms, 24 k-points, bands at 75 k-points): 16 s on 16 vCPUs (AMD EPYC).", "Our DFT code, r²SCAN single point with band energies (14 atoms, 24 k-points, bands at 22 k-points): 26 s on 4 vCPUs (AMD EPYC).", "Our DFT code, HSE06 single point with band energies (14 atoms, 36 k-points, bands at 3 k-points): 3.2 min on 32 vCPUs (AMD EPYC).", "Our DFT code, r²SCAN single point with band energies (14 atoms, 40 k-points, bands at 4 k-points): 19 s on 4 vCPUs (AMD EPYC).", "Our DFT code, r²SCAN DFPT Γ-point phonons, permittivity and Born charges with their ground state (14 atoms, 60 k-points, further k-points of its own for the field's response): 3.7 min on 16 vCPUs (AMD EPYC).", "pydefect, finite-size charge corrections, 11 runs: 2 to 3 s each on 4 vCPUs (AMD EPYC), summing to 27 s.", "Its runs, timed or not, include those on the perfect crystal, and any on an element, but not those behind its hull of competing phases."]}}